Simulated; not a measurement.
{"formula": "Hf5Fe4Pd", "space_group": "P4/mmm", "property": "magnetic moments under pressure", "method": {"name": "r²SCAN, from cells of slightly less and more volume with the shape and atoms relaxed, at 0 K", "program": "dft", "known_error": "In our tests of r²SCAN on three strongly magnetic metals, the net moment's fall with pressure was within 12% of the measured one in two of them, but three times too small in YFe₂, and in 29 crystals whose d ln m/d ln V was 1 or more, another meta-GGA found no magnetic order in half, and typically differed by a factor of two in the rest."}, "notes": ["The values leave out spin–orbit coupling.", "The remaining notes are on the crystal's structure and ground state.", "r²SCAN puts the magnetic metals Cr, Fe and Co too low in energy beside many of their compounds, so one that has been made can seem unstable, most of all where that element is among its competing phases.", "r²SCAN can give a metal moments that are too large, or that the real one lacks, and can choose the wrong order."], "caution": "The crystal's structure or ground state is in some doubt; see the notes after the results.", "structure": {"cell": {"a": 3.171, "c": 15.994}, "sites": [["Hf", "1a", 0, 0, 0], ["Hf", "2g", 0, 0, 0.194], ["Hf", "2g", 0, 0, 0.3883], ["Fe", "2h", 0.5, 0.5, 0.0974], ["Fe", "2h", 0.5, 0.5, 0.2961], ["Pd", "1d", 0.5, 0.5, 0.5]], "relaxed_in": "r²SCAN", "starting_structure": "a calculated one from the Alexandria database"}, "values": {"log_moment_slope_with_log_volume": 3.48, "hydrostatic_bulk_modulus_GPa": 152}, "ground_state": {"method": "r²SCAN", "program": "dft", "energy_above_hull_meV_per_atom": 71, "magnetic_order": "antiferromagnetic", "kind_of_order_is_decided_in_this_method": false}, "notes_on_the_results": {"notes": ["With 2% less and more volume (steps of 0.02 in ln V), and the shape and atoms relaxed, in the same magnetic order, the pressure changes by +3.18 and −2.90 GPa, which is a bulk modulus of 152 GPa. Each 1% of volume changes a by 0.35% and c by 0.30%.", "The integral of the spin density's size, which is 0.74 μB per atom, changes by −6.89% when squeezed and by +7.04% when stretched, so d ln m/d ln V is 3.48.", "The remaining notes are on the crystal's structure and ground state.", "The magnetic order is undecided, since the lowest states are too close to rank with confidence."]}, "run_times": {"this_property": ["r²SCAN relaxation in a fixed cell, 5 runs (20 atoms, 256 k-points, spin-polarised): from 72 s (1 step) to 3.3 min (2 steps) on 16 vCPUs, summing to 12 min."]}}